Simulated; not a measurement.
{"formula": "Li2SeO4", "space_group": "R-3", "property": "elastic stiffness", "method": {"name": "r²SCAN, from the stresses under strains of about 1% with the atoms relaxed, at 0 K", "program": "dft", "known_error": "In our tests of r²SCAN on semiconductors and insulators without moments, the bulk modulus was typically 6% from the measured one (167 crystals), and the shear modulus 4%, mostly too high (57)."}, "notes": ["The constants are the independent ones, in Voigt's notation, with x along a and y in the plane of a and b.", "The first three moduli are a polycrystal's, as Hill's means of Reuss's and Voigt's bounds, and they give the sound speeds and the Debye temperature. The hydrostatic bulk modulus is a single crystal's, in the limit of zero pressure. The minimum conductivity is Cahill's estimate of what vibrations alone would carry in the same solid fully disordered, at high temperature, and isn't the crystal's.", "An elastically stable crystal can still have unstable vibrations.", "The remaining notes are on the crystal's structure and ground state.", "The gap in r²SCAN is typically 20 to 30% too narrow, by our tests."], "values": {"bulk_modulus_GPa": 51.2, "shear_modulus_GPa": 20.7, "young_modulus_GPa": 54.7, "poisson_ratio": 0.32, "elastically_stable": true, "elastic_constants_GPa": {"C11": 77.7, "C12": 43.5, "C13": 28.9, "C33": 104, "C44": 19.1, "C14": 1.5, "C15": -0.9}, "density_g_per_cm3": 2.99, "hydrostatic_bulk_modulus_GPa": 51.1, "bulk_modulus_bounds_GPa": [51.1, 51.3], "shear_modulus_bounds_GPa": [19.8, 21.6], "universal_anisotropy_index": 0.45, "bulk_over_shear_modulus": 2.47, "young_moduli_along_x_y_z_GPa": [51.2, 51.2, 89.8], "linear_compressibilities_along_x_y_z_per_TPa": [6.86, 6.86, 5.82], "longitudinal_sound_speed_km_per_s": 5.14, "transverse_sound_speed_km_per_s": 2.63, "mean_sound_speed_km_per_s": 2.95, "debye_temperature_K": 379, "minimum_lattice_thermal_conductivity_W_per_m_K": 1.1}, "structure": {"cell": {"a": 13.954, "c": 9.306}, "sites": [["Li", "18f", 0.0163, 0.2081, 0.0856], ["Li", "18f", 0.0196, 0.212, 0.4154], ["Se", "18f", 0.0147, 0.2126, 0.7503], ["O", "18f", 0.0039, 0.3244, 0.7486], ["O", "18f", 0.0786, 0.2086, 0.8967], ["O", "18f", 0.0812, 0.2094, 0.606], ["O", "18f", 0.1042, 0.215, 0.2501]], "relaxed_in": "r²SCAN", "starting_structure": "a measured one from the Crystallography Open Database"}, "ground_state": {"method": "r²SCAN", "program": "dft", "energy_above_hull_meV_per_atom": 0, "magnetic_order": "none"}, "run_times": {"this_property": ["r²SCAN relaxation in a fixed cell for the elastic constants, 5 runs (42 atoms, 54 k-points): from 16 s (3 steps) to 59 s (5 steps) on 16 vCPUs, summing to 3.4 min."]}}